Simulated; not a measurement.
{"formula": "Cr2NiB2", "space_group": "Immm", "property": "pair of antisites", "of": {"defect": "Cr and Ni on each other's sites", "charge": 0}, "method": {"name": "r²SCAN supercell, relaxed in a fixed cell", "program": "dft", "known_error": "It wasn't checked against measurement; in our tests larger cells changed it by up to 0.52 eV, and may change it by more where the two atoms aren't neighbours or leave their sites."}, "notes": ["Two nearby atoms of unlike elements, from among B, Cr and Ni, were exchanged in an antiferromagnetic supercell of 95 atoms that repeats every 10.0 Å, and all atoms were relaxed in the fixed cell.", "Only the neutral defect was calculated, though in a crystal with a gap a charged one may cost less.", "The remaining notes are on the crystal's structure and ground state.", "r²SCAN puts the magnetic metals Cr, Fe and Co too low in energy beside many of their compounds, so one that has been made can seem unstable, most of all where that element is among its competing phases.", "r²SCAN can choose the wrong magnetic order, or give one to a crystal that really has none."], "caution": "Some of these results are doubtful; see the notes after them.", "values": {"energy_to_exchange_two_nearby_atoms_eV": 2.4}, "structure": {"cell": {"a": 2.968, "b": 4.452, "c": 6.874}, "sites": [["Cr", "4i", 0, 0, 0.2989], ["Ni", "2b", 0, 0.5, 0.5], ["B", "4g", 0, 0.3065, 0]], "relaxed_in": "r²SCAN", "starting_structure": "a guess, made by putting other elements into another crystal's structure, and relaxing or resizing it with learned potentials"}, "ground_state": {"method": "r²SCAN", "program": "dft", "energy_above_hull_meV_per_atom": 7, "magnetic_order": "antiferromagnetic"}, "notes_on_the_results": {"notes": ["Those differ slightly, which adds to the error of any difference between the runs, and can by itself fail a check.", "The cheapest pair that stays exchanged is Cr–Ni (2.53 Å), whose exchange takes 2.40 eV.", "The mean distance to the atoms that were nearest to each site goes from 2.29 to 2.29 Å with Ni on Cr's site (6 B, which end at 2.06 to 2.66 Å) and from 2.02 to 2.06 Å with Cr on Ni's site (4 B). Those atoms are each site's nearest before the swap, and needn't be so afterwards.", "The exchanged atoms' moments: Ni +0.3 μB, against +0.0 on its own site; Cr −1.1 μB, against −1.9 on its own site. Each is counted in a sphere whose size follows the atom's shortest bond, so part of a change can come from that. It has a net moment of 1.99 μB. The crystal's gap in r²SCAN is 0.29 eV, and the swap leaves no level deep in it, and no free electrons or holes.", "A learned potential (PET-OMat) gave DFT its first guesses, and found no other low minimum by pushing the atoms around this pair, leaving aside any in which it goes back. Also relaxed: Cr–Ni (2.62 Å), 0.01 eV higher; B–Ni (2.02 Å), 0.58 eV higher; B–Cr (4.12 Å), 3.01 eV higher; B–Cr (3.86 Å), 3.11 eV higher. B–Cr (2.20 Å) and B–Cr (2.47 Å) don't count, since on relaxing one of the two atoms goes back to its own site. A further pair was relaxed only with that potential, which puts B–Cr (3.71 Å) higher, though it can misrank them.", "The remaining notes are on the crystal's structure and ground state.", "Calculated moments can open a gap as narrow as this crystal's in one that is really a metal, as r²SCAN's do in TaSe₂, though a real gap may also be wider."]}, "run_times": {"this_property": ["The learned potential PET-OMat, relaxations of a supercell with an antisite pair, 2 runs (95 atoms): 34 s (5 defect positions) and 3.4 min (3 defect positions) on 16 vCPUs.", "r²SCAN relaxation in a fixed cell, 8 runs (95 atoms, 12 k-points, spin-polarised): from 69 s (5 steps) to 7.5 min (7 steps) on 16 vCPUs, summing to 37 min.", "r²SCAN single point, 25 runs (spin-polarised): from 17 s (5 atoms, 912 k-points) to 6.8 min (95 atoms, 48 k-points) on 16 vCPUs, summing to 48 min.", "r²SCAN single point (5 atoms, 228 k-points, spin-polarised): 19 s on 4 vCPUs (Intel Xeon).", "r²SCAN single point, 3 runs (95 atoms, 12 k-points, spin-polarised): 11 to 18 min each on 16 vCPUs (Intel Xeon), summing to 43 min.", "r²SCAN single point (95 atoms, 12 k-points, spin-polarised): 28 min on 32 vCPUs (Intel Xeon).", "r²SCAN single point, with its SCF unconverged (95 atoms, 12 k-points, spin-polarised): 14 min on 16 vCPUs (AMD EPYC).", "r²SCAN relaxation in a fixed cell, with its SCF unconverged (95 atoms, 12 k-points, spin-polarised): 16 min on 16 vCPUs (AMD EPYC).", "r²SCAN relaxation in a fixed cell (95 atoms, 12 k-points, spin-polarised, 6 steps): 54 min on 32 vCPUs (AMD EPYC).", "r²SCAN relaxation in a fixed cell (95 atoms, 12 k-points, spin-polarised, 17 steps): 36 min on 16 vCPUs (AMD EPYC).", "Together these used 97 vCPU-hours.", "Its runs, timed or not, include those on the perfect crystal."]}}